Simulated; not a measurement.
{"formula": "BaAuSb", "space_group": "P6_3/mmc", "property": "electron–phonon coupling and superconductivity", "method": {"name": "An attempt at harmonic phonons and their coupling to the electrons by linear response in PBEsol, with spin–orbit coupling, and then at the isotropic Eliashberg equations, with an assumed μ* of 0.13, the conventional value (arXiv:cond-mat/9604124), which we take at the phonons' root mean square energy", "program": "dft"}, "notes": ["The second relaxation and the linear response have no dispersion forces.", "The second relaxation has no spin–orbit coupling.", "It's in PBEsol since we don't run r²SCAN's linear response with spin–orbit coupling."], "caution": "Some of these results are doubtful; see the notes after them.", "structure": {"cell": {"a": 4.779, "c": 9.3}, "sites": [["Ba", "2a", 0, 0, 0], ["Au", "2c", "1/3", "2/3", 0.25], ["Sb", "2d", "1/3", "2/3", 0.75]], "relaxed_in": "r²SCAN+rVV10", "starting_structure": "a measured one from the Crystallography Open Database"}, "values": {"electron_phonon_coupling_lambda": null, "superconducting_temperature_K": null}, "ground_state": {"method": "r²SCAN+rVV10", "program": "dft", "energy_above_hull_meV_per_atom": 0, "magnetic_order": "none"}, "notes_on_the_results": {"notes": ["No value is given. It is a semimetal or a poor metal, with a plasma energy of 1.0 eV in PBEsol, whose few carriers depend too much on the functional and the mesh.", "The run's numbers follow all the same. They may be far off.", "The DFT code relaxed the crystal again in PBEsol, where its volume is 2.1% smaller. Linear response gave its harmonic phonons and their coupling to the electrons, with spin–orbit coupling, on a mesh that stands for a supercell 14 Å wide. The electrons' smearing of 0.4 eV, with which the phonons were calculated, can hide a weak charge-density wave. For the sums over the Fermi surface, the phonons and their coupling were interpolated onto a much denser mesh.", "Coupling: λ = 0.09, with 0.08 states per eV per atom at PBEsol's Fermi level. The phonons that couple have a logarithmic mean of 8.2 meV and a root mean square of 10.2 meV, so λ⟨ω²⟩ = 9 meV². That product goes inversely as the mass of the atoms that move, so it weighs light atoms most, and compares the strength of scattering only between crystals of like masses. The highest phonon is 20.5 meV.", "Phonons under 8.7 meV give half of λ. By wavevector, the 5% of the zone that couples most strongly gives half. The three lowest of the 18 branches give 18%. By the atoms that move, Ba gives 0.03, Au gives 0.03 and Sb gives 0.03.", "Transition: the isotropic Eliashberg equations give none down to 0.1 K with an assumed repulsion of μ* = 0.13, or even 0.10.", "The coupling makes the electrons 1 + λ = 1.09 times as heavy, and with that their heat capacity over the temperature is γ = 0.58 mJ/(mol K²) per formula unit. The bands alone give a plasma energy of E = 1.0 eV and a Fermi speed of v = 0.41 × 10⁶ m/s, in the mean over directions. With no isotropic transition, no gap, penetration depth or coherence length is given.", "With an eighth of the points on the mesh for the Fermi surface, λ comes out 2% higher. The full mesh's density of states is within 3% of the converged one. The phonons' own mesh wasn't refined. At q = (0.5, 0, 0) and q = (0.5, 0, 0.5) in the reciprocal axes of the cell that is given, where a distortion would double the primitive cell, the phonons are merely interpolated, so an instability there could be missed.", "The remaining notes are on the crystal's structure and ground state.", "Learned potentials relaxed some other structures of this formula and put them higher, and DFT didn't calculate them, so one may still be lower."], "on_the_method": {"known_error": "In our tests on 11 heavy superconductors it gave 0.4 to 3.4 times the measured transition temperatures, and typically 0.8 times. Those runs had passed the checks that this one failed."}}, "run_times": {"this_property": ["PBEsol single point, 2 runs (6 atoms): 3 s (75 k-points) and 36 s (726 k-points) on 4 vCPUs.", "PBEsol relaxation, 2 runs (6 atoms): 11 s (256 k-points, 3 steps) and 12 s (144 k-points, 5 steps) on 4 vCPUs (AMD EPYC).", "PBEsol+SOC DFPT electron–phonon coupling with its ground state, Boltzmann resistivity and Eliashberg equations (6 atoms, 144 k-points, 18-point q-mesh, 3,888-point fine k- and q-mesh): 99 min on 60 vCPUs (Intel Xeon).", "Together these used 99 vCPU-hours."]}}